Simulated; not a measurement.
{"formula": "Sr2InO3F", "space_group": "P4/nmm", "property": "effective masses", "method": {"name": "r²SCAN without spin–orbit coupling or phonons, as the bare bands' conductivity masses, averaged over each edge's carriers at 300 K", "program": "The DFT code and BoltzTraP2 26.3.1", "known_error": "In our tests against HSE06 with spin–orbit coupling, r²SCAN's mean masses were 8% off for the electrons of 12 semiconductors and 13% off for the holes of nine, which were mostly too light."}, "notes": ["A carrier's mass is the harmonic mean over directions.", "The distance to the next band is the least at one k-point, among the states within 0.1 eV of the edge.", "Values are capped at 50 mₑ. A heavier mass is only rough, and the interpolation's noise can make it far too light.", "The remaining notes are on the crystal's structure and ground state.", "The gap in r²SCAN is typically 20 to 30% too narrow, by our tests."], "values": {"electron_mass_mₑ": 0.38, "electron_masses_by_direction_mₑ": {"in the ab plane": 0.33, "along c": 0.54}, "electron_density_of_states_mass_mₑ": 0.38, "effective_density_of_conduction_states_at_300_K_per_cm3": 5.9e+18, "conduction_bottom_at": "Γ", "distance_to_the_next_conduction_band_eV": 0.54, "hole_mass_mₑ": 0.87, "hole_masses_by_direction_mₑ": {"in the ab plane": 0.58, "along c": "over 50"}, "hole_density_of_states_mass_mₑ": 2.4, "effective_density_of_valence_states_at_300_K_per_cm3": 9.4e+19, "valence_top_at": "A", "distance_to_the_next_valence_band_eV": 0.0}, "structure": {"origin_choice": 2, "cell": {"a": 4.101, "c": 13.103}, "sites": [["Sr", "2c", 0.25, 0.25, 0.1023], ["Sr", "2c", 0.25, 0.25, 0.3793], ["In", "2c", 0.25, 0.25, 0.7628], ["O", "2c", 0.25, 0.25, 0.9227], ["O", "4f", 0.75, 0.25, 0.2647], ["F", "2c", 0.25, 0.25, 0.5653]], "relaxed_in": "r²SCAN", "starting_structure": "a calculated one from the Open Quantum Materials Database"}, "ground_state": {"method": "r²SCAN", "program": "dft", "energy_above_hull_meV_per_atom": 76, "magnetic_order": "none"}, "notes_on_the_results": {"notes": ["Holes, whose edge lies at A: 0.58 mₑ in the ab plane and 20000 along c, with a harmonic mean of 0.87. Their density-of-states mass, with all bands and valleys, is 2.41 mₑ. Two bands meet at the edge, to within 5 meV."]}, "run_times": {"this_property": ["r²SCAN single point with band energies, 3 runs (14 atoms, 50 k-points): from 7 s (bands at 1 k-point) to 16 s (bands at 46 k-points) on 4 vCPUs (AMD EPYC), summing to 36 s.", "r²SCAN single point with band energies, 4 runs (14 atoms, 50 k-points): from 7 s (bands at 87 k-points) to 23 s (bands at 320 k-points) on 16 vCPUs (AMD EPYC), summing to 54 s.", "BoltzTraP2, band interpolation and Boltzmann transport (14 atoms, 4 bands, 254 irreducible k-points): 10 s on 4 vCPUs (AMD EPYC).", "Together these used 17 vCPU-minutes."]}}